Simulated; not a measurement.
{"formula": "Ag7Au3Al", "space_group": "P3m1", "property": "Bader charges", "method": {"name": "r²SCAN, with Bader's analysis of the density", "program": "our DFT code", "known_error": "In our tests on over 100 crystals, our DFT code's and VASP's mean charges of an element differed by 0.01 e in the median, and by about 0.3 e at most, in perchlorates, where our DFT code's match a calculation with all the electrons."}, "notes": ["Sites are numbered by element in the order of the structure's list, and are given only where an element's atoms differ by 0.05 e or more.", "A Bader charge is not an oxidation state: in a salt it's usually smaller, and in an alloy it also counts how the atoms share the space.", "Our own script averages the atoms' charges, and gives any maximum of the density on a bond between two like atoms of a non-metal or metalloid to those atoms.", "Electrons between the atoms, as in an electride, count as an atom's unless the density has a maximum there.", "The values leave out spin–orbit coupling."], "structure": {"cell": {"a": 5.74, "c": 6.966}, "sites": [["Ag", "1a", 0, 0, 0], ["Ag", "3d", 0.4993, 0.5007, 0.0081], ["Ag", "3d", 0.8314, 0.1686, 0.3392], ["Au", "3d", 0.1673, 0.8327, 0.6681], ["Al", "1b", "1/3", "2/3", 0.364]], "relaxed_in": "r²SCAN", "starting_structure": "a calculated one from the Alexandria database"}, "values": {"mean_charges_e": {"Ag": -0.01, "Au": -0.41, "Al": 1.32}, "charges_of_unlike_sites_e": {"Ag1": 0.07, "Ag2": 0.01, "Ag3": -0.07}, "mean_basin_volumes_Å3": {"Ag": 17.7, "Au": 21.6, "Al": 10.3}}, "ground_state": {"method": "r²SCAN", "program": "our DFT code", "energy_above_hull_meV_per_atom": 98, "magnetic_order": "none"}, "run_times": {"this_property": ["Our DFT code, r²SCAN single point with Bader charges (11 atoms, 525 k-points): 52 s on 4 vCPUs (Intel Xeon)."]}}